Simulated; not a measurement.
{"title": "Later ligand exchange, on hydroxylated wurtzite ZnO(0001), with 5.6 bridging OH per nm²: first ZnCl₂ binds at O–H and loses Cl as HCl; and in this step the grafted group loses Cl as HCl to another O–H", "sort": "later ligand exchange", "process": "Steps of this sort occur in a precursor's half-cycle of atomic layer deposition. These molecules and this surface are one of many combinations that were calculated for comparison, and need not be a working process.", "equation": "O–H* + O–ZnCl* → (O)₂Zn* + HCl", "notation": "A star marks what is bound to the surface. The atoms before a grafted atom count the surface's hydrogens that its ligands have taken, and it may be bonded to more.", "surface": "hydroxylated wurtzite ZnO(0001), with 5.6 bridging OH per nm², carrying the product of O–H* + ZnCl₂ → O–ZnCl* + HCl. Its Zn atom is bonded to one O and one OH of the face's own", "molecules": ["ZnCl₂, zinc dichloride", "HCl, hydrogen chloride"], "series": [{"series": "on several surfaces: first ZnCl₂ binds at X–H and loses Cl as HCl; and in this step the grafted group loses Cl as HCl to another X–H", "what_changes": "the surface", "here": "hydroxylated wurtzite ZnO(0001), with 5.6 bridging OH per nm²"}, {"series": "on hydroxylated wurtzite ZnO(0001), with 5.6 bridging OH per nm²: first ZnL₂ binds at O–H and loses L as HL; and in this step the grafted group loses L as HL to another O–H", "what_changes": "the ligand L", "here": "Cl"}, {"series": "on hydroxylated wurtzite ZnO(0001), with 5.6 bridging OH per nm²: ZnCl₂ loses one Cl after another, the first as it arrives from the gas", "what_changes": "the number of ligands already lost", "here": 1}], "method": {"slab": "The slab was cut from the bulk crystal, with 4 bilayers, of which the lowest 2 are held. It has one OH for every two top Zn, at places that were sought with the learned potential PET-MAD and ranked in r²SCAN+rVV10. Its back has H on half of the O, which fills its bands. The cell has r²SCAN+rVV10's own lattice constants. The slab is undoped, so the field of the crystal's spontaneous polarisation isn't screened by carriers. For this record DFT relaxed all but the 54 held atoms of the slab's 115 (Zn₄₉H₁₁O₅₄Cl), in a periodic cell of 11.17 by 11.17 Å at 120° (1.08 nm²) that is 27.5 Å high. Any DFT that went into making the slab beforehand, as for its lattice constants, was done in our DFT code, another plane-wave PAW code.", "dft": "Plane-wave PAW DFT in VASP 6.6.1, with a cutoff of 500 eV, the Γ point alone, Gaussian smearing of 0.01 eV and a dipole correction. Each gas is one molecule in a box, at the same cutoff. The PAW datasets are VASP's Cl_h, H_GW, O_GW_new and Zn_GW, whose projectors are applied in real space on slabs. Structures were converged on r²SCAN+rVV10's own forces, to 0.03 eV/Å unless a doubt says otherwise, by our optimiser, in which a learned potential only chooses the next point. Each energy is then a single point from a fresh start, with its total moment held at a whole number. Where a closed shell on a slab had orbitals that polarise easily, or a narrow gap, a start with opposed moments was tried too, and a triplet if that won, if the gap was narrow or, in r²SCAN+rVV10, if one atom had filled and empty levels close together. A molecule with a small gap was tried at other total moments. Other methods began from r²SCAN+rVV10's moments, and on a slab kept an open shell's total. The lowest state is given, and that search can miss a lower one. The values in HSE06-D3(BJ), rev-vdW-DF2 and RPBE are such single points on r²SCAN+rVV10's structures, and not those methods' own minima or saddles. RPBE has no dispersion term, so can put a state that dispersion binds, as it does a large adsorbed molecule, far too high. Short launches in RPBE start each run, seed its spins, and print the charges of r²SCAN+rVV10's orbitals, which they then hold still. Their energies and forces, of which VASP can warn, aren't used.", "search": "Paths were searched with the potential PET-MAD (PET-MAD-S 1.6, learned from r²SCAN without spin), with D3(BJ) added. From 3 choices of reacting atoms it relaxed 235 poses with the bonds half made, tried to climb from 30 of them to saddles, and drove the bonds from 20 other starts, and found 20 paths, repeats included. The choices were of these sorts: at an OH bonded to two Zn, with that group's own hydrogen; at an OH bonded to three Zn, with that group's own hydrogen. A second learned potential made 122 further searches for saddles. The path that is given began as the second potential's proposal. 7 of the lowest paths were then tried in DFT. The record gives one that runs downhill from the gas if there is one, and otherwise the lowest, preferring those without side reactions. Each saddle has a negative curvature in DFT, and was followed down on both sides. A lower path, or another reaction altogether, may exist.", "zero_point_terms": "They are harmonic, from the vibrations of 14 atoms at and around the reacting bonds, with all the others held. Each is for r²SCAN+rVV10's own states, and needn't suit a method whose value is between others. DFT's are from central differences of 0.03 Å, which soften the turning of an X–H, so that a free H₂'s or HF's reads up to about 200i cm⁻¹. "}, "known_errors": ["This sort of step missed our check against measurements. Against 4 measured apparent activation energies, of silanes with silica's OH and of water with Al–CH₃, with zero-point terms added, r²SCAN+rVV10 was off by 0.27 eV on average (31% of their mean size), and too low in 2. On the same structures the error was 0.26 eV (30%) in HSE06-D3(BJ), 0.28 eV (33%) in rev-vdW-DF2, 0.48 eV (56%) in RPBE. Of 5 differences over 0.3 eV between those cases, r²SCAN+rVV10 had the right sign in 3, and was off by 0.45 eV (55%) on average. One reference was measured in supercritical CO₂, and one is our slope through two measured rates. No barrier of a metal precursor, or on a nitride, was checked. As a rough test of energies, one molecule's ligand exchanges in r²SCAN+rVV10 released this share of a whole cycle's measured heat, which includes the film's condensation: 72% for Al₂O₃. These checks, and any counts of repeated searches, are from calculations in our DFT code, another code. On our DFT code's structures for 81 cases, VASP's barriers and energies differed from that code's by a mean 0.016 eV in r²SCAN+rVV10 (1.4% of their mean size), by 0.009 eV or less in HSE06-D3(BJ) and RPBE (under 1%), and by 0.031 eV in rev-vdW-DF2 (3%). In the 38 quickest of 64 cases that were repeated whole, r²SCAN+rVV10's values differed by a median 0.013 eV (1%). But three of those searches ended with another path or site, and had values up to fourfold, or 1.5 eV, apart.", "In 97 random steps of this kind, searched with one potential, a second search with twice the tries found a path more than 0.1 eV lower, or one with no barrier, in 16, where barriers averaged 0.9 eV. Three slower ones hadn't ended, and neither search can find a mechanism that wasn't among its routes.", "In our DFT code, a finer k-mesh moved barriers and reaction energies by under 0.01 eV on average (under 1%), and by 0.17 eV at most.", "Energies are electronic ones, extrapolated to no smearing, with no zero-point, thermal or entropy terms and no spin–orbit coupling. They hold for this slab and coverage, and the slab's size wasn't varied for this case."], "doubts": ["Some of these results are doubtful; see the notes after them."], "reacting_bonds": {"site_and_mechanism": "at an OH bonded to three Zn, with that group's own hydrogen", "bonds_to_form": ["H111–Cl115", "Zn114–O103"], "bonds_to_break": ["O103–H111"], "bonds_free_to_break_or_stay": ["Zn94–Cl115", "Zn114–Cl115"]}, "outcome": "One saddle was found on the path. The path's largest rise is from the surface before the step to the products apart.", "values": [{"quantity": "barrier", "definition": "The energy of the saddle less that of the surface before the step.", "eV": {"r²SCAN+rVV10": 2.63, "HSE06-D3(BJ)": 2.73, "rev-vdW-DF2": 2.35, "RPBE": 2.25}, "agreement": "The slab's 3 methods with dispersion span 0.38 eV, or 14% of r²SCAN+rVV10's value.", "zero_point_term_to_add_eV": {"r²SCAN+rVV10": -0.11}}, {"quantity": "reverse barrier", "definition": "The energy of the saddle less that of the path's end.", "eV": {"r²SCAN+rVV10": 0.12, "HSE06-D3(BJ)": 0.1, "rev-vdW-DF2": 0.11, "RPBE": 0.06}, "agreement": "The slab's 3 methods with dispersion span 0.02 eV, or 17% of r²SCAN+rVV10's value.", "zero_point_term_to_add_eV": {"r²SCAN+rVV10": -0.03}}, {"quantity": "largest rise", "definition": "Each method's own largest rise from one state to a later one, between the reactants and the products, among the states that it calculated. In r²SCAN+rVV10 it's from the surface before the step to the products apart.", "eV": {"r²SCAN+rVV10": 2.99, "HSE06-D3(BJ)": 3.07, "rev-vdW-DF2": 2.61, "RPBE": 2.25}, "agreement": "The slab's 3 methods with dispersion span 0.46 eV, or 15% of r²SCAN+rVV10's value.", "zero_point_term_to_add_eV": {"r²SCAN+rVV10": -0.14}}, {"quantity": "reaction energy", "definition": "The energy of the products apart less that of the surface before the step. It's negative where the step releases energy. The surface after was relaxed from this path's end, and may not be in its lowest form.", "eV": {"r²SCAN+rVV10": 2.99, "HSE06-D3(BJ)": 3.07, "rev-vdW-DF2": 2.61, "RPBE": 2.1}, "agreement": "The slab's 3 methods with dispersion agree on the sign, and span 0.46 eV, or 15% of r²SCAN+rVV10's value. RPBE, without dispersion, has the same sign as r²SCAN+rVV10.", "zero_point_term_to_add_eV": {"r²SCAN+rVV10": -0.14}}, {"quantity": "reaction energy to the lowest product found", "definition": "The same equation's energy, to the lowest product of a separate search over sites and conformers, which a learned potential proposed and DFT relaxed. No path to that product was calculated. This case's series take this value. Its route or site, before it relaxed: at an OH bonded to two Zn, with that group's own hydrogen. In it Zn94 is bonded to O90, O82, O106 and O80; O108 is bonded to Zn114, Zn91, Zn96 and Zn101; Zn114 is bonded to O106, O108 and O105. The surface has also rebuilt (Zn99–O106 formed, and Zn92–O106, Zn99–O105 and Zn102–O106 parted), which the value includes.", "eV": {"r²SCAN+rVV10": 2.81, "HSE06-D3(BJ)": 2.91, "rev-vdW-DF2": 2.55, "RPBE": 2.12}, "agreement": "The slab's 3 methods with dispersion agree on the sign, and span 0.36 eV, or 13% of r²SCAN+rVV10's value. RPBE, without dispersion, has the same sign as r²SCAN+rVV10."}, {"quantity": "reaction energy before anything leaves", "definition": "The energy of the path's end less that of the surface before the step.", "eV": {"r²SCAN+rVV10": 2.51, "HSE06-D3(BJ)": 2.63, "rev-vdW-DF2": 2.24, "RPBE": 2.19}, "agreement": "The slab's 3 methods with dispersion agree on the sign, and span 0.39 eV, or 16% of r²SCAN+rVV10's value. RPBE, without dispersion, has the same sign as r²SCAN+rVV10.", "zero_point_term_to_add_eV": {"r²SCAN+rVV10": -0.08}}, {"quantity": "desorption energy of what leaves", "definition": "The energy of the products apart less that of the path's end. It includes the surface's relaxation afterwards, and no barrier to it was searched for.", "eV": {"r²SCAN+rVV10": 0.48, "HSE06-D3(BJ)": 0.44, "rev-vdW-DF2": 0.38, "RPBE": -0.08}, "agreement": "The slab's 3 methods with dispersion agree on the sign, and span 0.10 eV, or 21% of r²SCAN+rVV10's value. RPBE, without dispersion, has the opposite sign to r²SCAN+rVV10.", "zero_point_term_to_add_eV": {"r²SCAN+rVV10": -0.06}}], "rate_constants": {"about": "log₁₀ of rates in s⁻¹ over one saddle at one site, by harmonic transition-state theory. Each takes its method's energies, and r²SCAN+rVV10's quantum vibrations of the atoms that the zero-point terms cover, with those under 50 cm⁻¹ raised to that. The spread is that of the methods with dispersion. It isn't the whole error, since tunnelling, other paths, anharmonic motion and the other atoms' entropy are left out. None is given where a barrier is too low for the theory, or from a molecule that the method binds by under 3kT. They haven't been checked against measurements, and aren't rates of growth or etching.", "tables": [{"of": "From the surface before the step over the saddle. The products lie above this saddle, so the whole step can be far slower.", "rates": [{"celsius": 100, "log10_per_second": {"r²SCAN+rVV10": -20.5, "HSE06-D3(BJ)": -21.9, "rev-vdW-DF2": -16.7, "RPBE": -15.3}, "spread_in_decades": 5.2}, {"celsius": 200, "log10_per_second": {"r²SCAN+rVV10": -13.2, "HSE06-D3(BJ)": -14.3, "rev-vdW-DF2": -10.2, "RPBE": -9.1}, "spread_in_decades": 4.1}, {"celsius": 300, "log10_per_second": {"r²SCAN+rVV10": -8.5, "HSE06-D3(BJ)": -9.4, "rev-vdW-DF2": -6.0, "RPBE": -5.1}, "spread_in_decades": 3.4}, {"celsius": 400, "log10_per_second": {"r²SCAN+rVV10": -5.1, "HSE06-D3(BJ)": -5.9, "rev-vdW-DF2": -3.0, "RPBE": -2.2}, "spread_in_decades": 2.9}]}, {"of": "Backwards from the path's end over the saddle. The molecule can desorb instead, so this doesn't rank gases by how readily they react.", "rates": [{"celsius": 100, "log10_per_second": {"r²SCAN+rVV10": 11.9, "HSE06-D3(BJ)": null, "rev-vdW-DF2": null, "RPBE": null}}]}]}, "notes": ["HSE06-D3(BJ)'s exact exchange is on VASP's coarser grid (PRECFOCK = Fast). "], "states": {"about": "All of these are r²SCAN+rVV10's, unless a key names another method. An atom's number is its place in the cell, and a bonded neighbour is any atom within about 1.3 times the sum of the covalent radii, which at a saddle can be a mere contact. Energies count from the surface before the step, with any arriving gas far away. An imaginary wavenumber is from DFT's curvature along a direction that the optimiser's model gave, so its size is roughly a lower limit. Stiff vibrations are the harmonic ones above 1300 cm⁻¹, of the atoms around the reacting bonds alone. A slab's gap and edges are those of the whole thin slab at its k-points, surface states and underside included, so they aren't the material's own. Where a molecule has no bound empty level, its LUMO is a state of its box. The dipole is the whole cell's, and is positive where its positive end is on top. Bader's charges are from VASP's smooth valence density, in basins that critic2 found, and in tests lay up to 0.23 e from those of our DFT code (about 6% of Si's, and 10% of H's). ", "in_order": [{"state": "the surface before the step", "is": "a minimum", "energy_eV": 0.0, "lengths_Å": {"H111–Cl115": 5.55, "Zn114–O103": 4.66, "O103–H111": 0.96, "Zn94–Cl115": 2.54, "Zn114–Cl115": 2.31}, "stiff_vibrations_per_cm": [3780, 3805], "bonded_neighbours_Å": {"Zn94": "O80 1.94, O82 1.96, O90 1.97, Cl115 2.54", "O103": "H111 0.96, Zn97 2.06, Zn92 2.15, Zn95 2.16", "H111": "O103 0.96", "Zn114": "O106 1.81, O105 1.91, Cl115 2.31", "Cl115": "Zn114 2.31, Zn94 2.54"}, "bader_charges_e": {"Zn94": 1.23, "O103": -1.3, "H111": 0.63, "Zn114": 1.16, "Cl115": -0.68}, "gap_eV": {"r²SCAN+rVV10": 1.58, "HSE06-D3(BJ)": 2.86}, "band_edges_from_the_vacuum_eV": {"r²SCAN+rVV10": {"highest_filled": -5.14, "lowest_empty": -3.56}, "HSE06-D3(BJ)": {"highest_filled": -5.91, "lowest_empty": -3.06}}, "dipole_e_Å": -0.2}, {"state": "the path's start", "is": "a minimum", "energy_eV": 0.01, "lengths_Å": {"H111–Cl115": 2.91, "Zn114–O103": 1.9, "O103–H111": 0.96, "Zn94–Cl115": 2.46, "Zn114–Cl115": 2.35}, "other_bonds_since_the_reactants": "Zn93–O105, Zn97–O106 and Zn102–O105 formed, and Zn92–O106, Zn95–O103, Zn97–O103 and O105–Zn114 parted"}, {"state": "the saddle", "is": "a saddle", "energy_eV": 2.63, "lengths_Å": {"H111–Cl115": 1.28, "Zn114–O103": 1.75, "O103–H111": 4.47, "Zn94–Cl115": 2.74, "Zn114–Cl115": 4.04}, "angles_deg": {"O103–H111–Cl115": 50, "Zn94–Cl115–H111": 93, "Zn114–Cl115–H111": 140, "H111–O103–Zn114": 101, "Cl115–Zn114–O103": 69}, "stiff_vibrations_per_cm": [2919, 3817], "bonded_neighbours_Å": {"Zn94": "O90 1.90, O80 1.92, O82 1.96, Cl115 2.74", "O103": "Zn114 1.75, Zn92 1.92", "H111": "Cl115 1.28", "Zn114": "O103 1.75, O106 1.79", "Cl115": "H111 1.28, Zn94 2.74"}, "bader_charges_e": {"Zn94": 1.24, "O103": -1.15, "H111": 0.32, "Zn114": 1.01, "Cl115": -0.29}, "gap_eV": {"r²SCAN+rVV10": 1.45, "HSE06-D3(BJ)": 2.66}, "dipole_e_Å": -0.19, "other_bonds_since_the_reactants": "Zn93–O105, Zn97–O106 and Zn102–O105 formed, and Zn92–O106, Zn95–O103, Zn97–O103 and O105–Zn114 parted"}, {"state": "the path's end", "is": "a minimum", "energy_eV": 2.51, "lengths_Å": {"H111–Cl115": 1.29, "Zn114–O103": 1.75, "O103–H111": 4.16, "Zn94–Cl115": 2.67, "Zn114–Cl115": 3.71}, "stiff_vibrations_per_cm": [2835, 3819], "bonded_neighbours_Å": {"Zn94": "O90 1.90, O80 1.92, O82 1.96, Cl115 2.67", "O103": "Zn114 1.75, Zn92 1.93", "H111": "Cl115 1.29", "Zn114": "O103 1.75, O106 1.79", "Cl115": "H111 1.29, Zn94 2.67"}, "bader_charges_e": {"Zn94": 1.24, "O103": -1.14, "H111": 0.27, "Zn114": 1.02, "Cl115": -0.26}, "gap_eV": {"r²SCAN+rVV10": 1.51, "HSE06-D3(BJ)": 2.77}, "dipole_e_Å": -0.18, "other_bonds_since_the_reactants": "Zn93–O105, Zn97–O106 and Zn102–O105 formed, and Zn92–O106, Zn95–O103, Zn97–O103 and O105–Zn114 parted"}, {"state": "the surface after the step", "is": "a minimum", "lengths_Å": {"Zn114–O103": 1.75}, "stiff_vibrations_per_cm": [3819], "bonded_neighbours_Å": {"Zn94": "O90 1.89, O80 1.91, O82 1.94", "O103": "Zn114 1.75, Zn92 1.92", "Zn114": "O103 1.75, O106 1.79"}, "bader_charges_e": {"Zn94": 1.23, "O103": -1.15, "Zn114": 1.01}, "gap_eV": {"r²SCAN+rVV10": 1.43, "HSE06-D3(BJ)": 2.63}, "band_edges_from_the_vacuum_eV": {"r²SCAN+rVV10": {"highest_filled": -5.18, "lowest_empty": -3.76}, "HSE06-D3(BJ)": {"highest_filled": -5.89, "lowest_empty": -3.26}}, "dipole_e_Å": -0.31, "other_bonds_since_the_reactants": "Zn93–O105, Zn97–O106 and Zn102–O105 formed, and Zn92–O106, Zn95–O103, Zn97–O103 and O105–Zn114 parted"}, {"state": "the leaving gas", "is": "a molecule of HCl", "lengths_Å": {"H111–Cl115": 1.28}, "stiff_vibrations_per_cm": [2976], "bonded_neighbours_Å": {"H111": "Cl115 1.28", "Cl115": "H111 1.28"}, "bader_charges_e": {"H111": 0.3, "Cl115": -0.3}, "homo_lumo_gap_eV": {"r²SCAN+rVV10": 7.79, "HSE06-D3(BJ)": 8.31}}]}, "structures": {"about": "Positions in Å of the reacting groups and the atoms that hold them, with the vacuum along +z. The slab is periodic in its plane, so two bonded atoms may be printed a cell apart. The minima and saddles are r²SCAN+rVV10's.", "the path's start": "O80 1.92 6.38 14.90; O82 1.79 3.13 15.05; O90 -0.98 4.92 14.75; Zn92 1.02 8.09 15.32; Zn94 0.83 4.83 15.40; O103 1.03 8.35 17.35; O106 -2.27 7.93 16.95; H111 1.73 7.81 17.74; Zn114 -0.62 7.41 17.53; Cl115 0.31 5.27 17.77", "the saddle": "O80 1.93 6.40 14.91; O82 1.82 3.10 15.00; O90 -0.97 4.93 14.76; Zn92 0.98 8.03 15.60; Zn94 0.88 4.81 15.16; O103 0.79 8.12 17.51; O106 -2.63 8.11 16.86; H111 1.64 3.76 17.96; Zn114 -0.96 8.12 17.51; Cl115 0.52 4.37 17.84", "the path's end": "O80 1.96 6.42 14.87; O82 1.81 3.11 15.02; O90 -0.94 4.92 14.77; Zn92 0.98 8.02 15.58; Zn94 0.91 4.84 15.20; O103 0.76 7.87 17.50; O106 -2.65 8.13 16.86; H111 1.46 3.79 17.95; Zn114 -0.98 8.01 17.49; Cl115 1.23 5.05 17.84"}, "notes_on_the_results": {"doubts": ["At the saddle none of the step's own bonds is clearly forming or breaking: each is either well beyond a bond's length or little changed by the unstable mode, in which Cl115 moves most. So it's either a very loose saddle or that of another motion on the way, such as a group's turning. Values that rest on it are this path's, and a better path may lie lower."]}, "run_times": ["search for the lowest product with the learned potential PET-MAD and D3(BJ), 2 runs (115 to 117 atoms): 328 to 471 s each on 16 vCPUs (AMD EPYC).", "first guesses at the step's saddles with the learned potential PET-MAD and D3(BJ), 2 runs (115 to 117 atoms): 328 to 340 s each on 16 vCPUs (AMD EPYC, Intel Xeon).", "relaxations with a learned potential, and not DFT, 2 runs (113 to 115 atoms): 7 to 47 s each on one shared H100.", "checks of the proposed structures with the learned potential PET-MAD and D3(BJ), 3 runs (115 to 117 atoms): 30 to 122 s each on 8 vCPUs (AMD EPYC).", "r²SCAN+rVV10 relaxation in VASP, with the learned potential PET-MAD choosing the steps, 13 runs (113 to 115 atoms): 556 to 2,497 s each on 32 vCPUs (AMD EPYC, Intel Xeon).", "r²SCAN+rVV10 single point in VASP, after a rough start in RPBE, 16 runs (113 to 115 atoms): 449 to 1,755 s each on 32 vCPUs (AMD EPYC, Intel Xeon).", "r²SCAN+rVV10 relaxation of a molecule in VASP, with the learned potential PET-MAD choosing the steps, 2 runs (2 to 3 atoms): 71 to 257 s each on 8 vCPUs (AMD EPYC, Intel Xeon).", "r²SCAN+rVV10 single point of a molecule in VASP, after a rough start in RPBE, 2 runs (2 to 3 atoms): 109 to 195 s each on 8 vCPUs (AMD EPYC, Intel Xeon).", "relaxations with the learned potential PET-MAD and D3(BJ), 2 runs (113 to 115 atoms): 33 to 61 s each on 16 vCPUs (AMD EPYC, Intel Xeon).", "search for the step's paths with the learned potential PET-MAD and D3(BJ) (115 atoms): 5,422 s on 16 vCPUs (AMD EPYC).", "searches for saddles and their ends with a learned potential, and not DFT, 3 runs (115 atoms): 15 to 273 s each on one shared H100.", "turning groups about their bonds, with no energies: 3 s on 4 vCPUs (AMD EPYC).", "r²SCAN+rVV10 search for saddles and their ends in VASP, with the learned potential PET-MAD choosing the steps (115 atoms): 25,469 s on 32 vCPUs (Intel Xeon).", "rev-vdW-DF2 single point in VASP, after a rough start in RPBE, 5 runs (113 to 115 atoms): 643 to 2,141 s each on 16 vCPUs (AMD EPYC, Intel Xeon).", "RPBE single point in VASP, after a rough start in RPBE, 5 runs (113 to 115 atoms): 613 to 2,116 s each on 16 vCPUs (AMD EPYC, Intel Xeon).", "HSE06-D3(BJ) single point in VASP, after a rough start in RPBE, 5 runs (113 to 115 atoms): 924 to 4,063 s each on 32 vCPUs (AMD EPYC).", "rev-vdW-DF2 single point of a molecule in VASP, after a rough start in RPBE (2 atoms): 30 s on 8 vCPUs (Intel Xeon).", "RPBE single point of a molecule in VASP, after a rough start in RPBE (2 atoms): 17 s on 8 vCPUs (Intel Xeon).", "HSE06-D3(BJ) single point of a molecule in VASP, after a rough start in RPBE (2 atoms): 32 s on 8 vCPUs (AMD EPYC).", "r²SCAN+rVV10 force constants by finite differences in VASP, 4 runs (113 to 115 atoms): 6,055 to 30,930 s each on 32 vCPUs (AMD EPYC, Intel Xeon).", "r²SCAN+rVV10 force constants by finite differences in VASP (2 atoms): 209 s on 8 vCPUs (Intel Xeon)."]}